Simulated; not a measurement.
{"title": "A matched pair for the selective deposition of Si: SiHCl₃, with no inhibitor, on H-terminated Si and on SiO₂", "precursor": "SiHCl₃ [trichlorosilane]", "series": ["Selective deposition: SiHCl₃ [trichlorosilane], with no inhibitor, on two surfaces. The first is each member in turn, and the second is amorphous SiO₂ with 4.1 OH per nm²", "Selective deposition: each precursor, with no inhibitor, on two surfaces. The first is Si(100)-(2×1), with one H on each dimer atom, and the second is amorphous SiO₂ with 4.1 OH per nm²"], "method": "Plane-wave PAW DFT, on periodic slabs. Learned potentials quenched any glass and proposed the poses and paths, and r²SCAN+rVV10 refined the lowest, so it gives the structures, bond lengths and charges. The other functionals' energies are single points on those structures, with hybrids only where the slab has a gap. A lower pose or path may exist, and only a few sorts of first reaction were searched.", "known_errors": "Such calculations failed our test of whether they predict a measured selectivity. A kinetic rule, which we fixed beforehand, turned their energies into a call of growth on one surface, on the other, or with no selectivity. It was right for 22 of 50 published cases (44%), where always saying “no selectivity” is right for 25. Of the 25 selective cases it got 6 and had 3 backwards, and it called 9 of the other 25 selective. Where all the functionals agreed it was right for 19 of 38. On 24 further cases it got 11, as does that same guess. This tests the slabs, the energies and that rule together, and says nothing of any one energy's accuracy. The simpler comparisons of rates that are given here weren't tested themselves, and neither they nor the methods' agreement should be read as a forecast of whether or where a film grows. Each surface is one small, ideal patch, which is taken to stay as it is. A rate is that of the most reactive site that was found, however scarce, so a face with few such sites can seem as reactive as one with many. Steps, grain boundaries, dirt, later reactions, the precursor's decomposition in the gas and the growth of nuclei are left out, so a ratio of first steps' rates isn't a film's selectivity. This method's transition states missed our check against measurements: r²SCAN+rVV10 put 18 of 19, mostly of small molecules on silicon and metals, lower against the gas than experiments do, and was off by 0.38 eV on average (76% of their mean size, or 3.7 decades in a rate at 250 °C), and rev-vdW-DF2 by 0.30 eV (59%). A second check judged r²SCAN+rVV10's mean errors by pass marks that we fixed beforehand. Its measurements are mostly of small molecules, and its desorptions mostly of weakly bound ones, near 200 K. The 55 free-energy barriers to desorption from metals were 22% off, mostly too high, which passes, but is no better than guessing one value for all (rev-vdW-DF2 was 30% off, mostly too low, and misses). Without Au and Ag r²SCAN+rVV10's error is 32%, which would miss. The 31 on bare oxides and graphite were 18% off, which passes (rev-vdW-DF2 was 29% off, and misses). The 20 prefactors of desorption were 1.5 decades off, mostly too high, which only just passes, but is no better than guessing one value for all. The 16 free-energy barriers to a first reaction on metals were 26% off, mostly too low, which misses (rev-vdW-DF2 was 26% off, mostly too low, and misses). The 14 free-energy barriers to a layer's decomposition on metals were 51% off, mostly too high, which misses, and is no better than guessing one value for all (rev-vdW-DF2 was 50% off, and misses). The worst was four times too high, in a perfect layer that left its fragments no free site, and 3 more layers gave no value. The 10 chances that a precursor reacts at a collision were 4.2 decades off, too high in 8, which misses, and is no better than guessing one value for all (rev-vdW-DF2 was 4.0 decades off, too high in 8, and misses). About half of those references are our estimates from the dose that saturates a face, whereas the calculation is for its best site. The 12 chances that H₂ or CH₄ reacts at a collision with a metal were 1.6 decades off, too high in 12, which passes (rev-vdW-DF2 was 1.0 decades off, too high in 10, and passes). The 43 full layers' densities were 27% off, which misses. On metals the outcome was right for 42 of 43 molecules that react on heating, and 18 of 27 that leave whole, which misses. Another 5 of its slowest cases hadn't ended. No rate was checked for a precursor of Mo, Ru or Hf, on a native oxide, or for any precursor on a layer. Our H-terminated Si(100) is taken to keep all its H, but a dimer's loss of H₂ costs only 2.2 eV on average in r²SCAN+rVV10. So a hot face has some bare dimers, whose reactions are left out, and can outweigh those that are given. The SiO₂ slab isn't in its lowest form. The values here count from the slab as it was prepared, unless they say otherwise.", "definitions": "Energies are electronic ones, in eV, with no zero-point term. A binding energy, a top and a reaction energy count from the surface and the molecule apart, and are negative where they lie lower. A reaction's top is its highest saddle, or what stands in for one, and its products may lie higher still. Its barrier is that top above the whole molecule's bound state, as it's given. No barrier was searched between that state and the gas or a path's start, so the desorption barrier is taken as the binding's size. A reaction's values are those of the site where its path was followed, and its product may lie lower at another. A table of the fastest reaction's rates takes each method's own fastest at each temperature. A star marks what is bound to the surface, and ·H a molecule or ligand that has taken up a hydrogen.", "rates": {"about": "Rates are by transition-state theory, from each named method's energies on r²SCAN+rVV10's structures, with a value for each temperature. The spread is the range of the methods' logarithms. rev-vdW-DF2 and optB88-vdW are close kin, so their agreement shows little. Gases are ideal, with their translation, rigid rotation, symmetry number and spin. Calculated vibrations are r²SCAN+rVV10's harmonic ones, of the whole molecule and of the surface's light atoms that it engages. A small imaginary one counts as real, and any under 50 cm⁻¹ is raised to that. Estimated vibrations come from a rule of ours, which turns a gas's rigid motions into soft vibrations and is fitted to calculated ones, so their prefactors are only typical ones. On 919 calculated states, most of them outside that fit, it misses the free energy's thermal part by 12% on average (about 13-fold in a rate at 280 °C), and by far more with bulky ligands, so it's shifted to match a like calculated state where there is one. Every site is taken to cover 0.2 nm², to match the calculated one, to ignore its neighbours and to trap each molecule that strikes it while it's empty. Desorption follows from that by detailed balance. “At once” marks a constant over kT/h, about 10¹³ s⁻¹, where this theory fails and no spread is given. A reaction's rate is how fast an unreacted site is converted for good, if that were its only reaction. A product can fall back until its by-product leaves, or until a further step uses it up, which is assumed to take a second. Only the time that a site spends unreacted is counted, so a rate can exceed that step's. The rate includes the wait for a molecule, so it can't exceed the collisions, and methods that all reach that limit may still differ on the barrier. Tunnelling, other conformers and a weakly bound molecule's free gliding are left out, so the spread isn't the whole error. These are single steps on an ideal face, and not rates of growth.", "celsius": [400, 500, 600], "pressures_Pa": {"precursor": 10}}, "surfaces": {"H-terminated Si": {"is": "Si(100)-(2×1), with one H on each dimer atom", "note": "This is the flat monohydride, whereas a wafer that was last cleaned in HF is rougher and richer in H.", "slab's_band_edges_from_the_vacuum_eV": {"r²SCAN+rVV10": {"highest_filled": -5.24, "lowest_empty": -3.56}, "HSE06-D3(BJ)": {"highest_filled": -5.49, "lowest_empty": -3.37}}}, "SiO₂": {"is": "amorphous SiO₂ with 4.1 OH per nm²", "note": "This is one patch of 1.5 nm² of one glass, whose sites differ from each other and from other patches'. It has strained small rings, and hollows about 5 Å deep.", "slab's_band_edges_from_the_vacuum_eV": {"r²SCAN+rVV10": {"highest_filled": -8.15, "lowest_empty": -1.93}, "HSE06-D3(BJ)": {"highest_filled": -9.09, "lowest_empty": -1.75}}}}, "precursor_on_the_clean_surfaces": {"H-terminated Si": {"cell": "1.18 nm², 80 atoms before the gas, 2×2 k-points and 510 eV", "whole_molecule": {"held_by": "no bond or hydrogen bond, going by distances", "shortest_distances_Å": {"its Si to the face's H": 2.95}, "binding_energy_eV": {"r²SCAN+rVV10": -0.3, "rev-vdW-DF2": -0.31, "optB88-vdW": -0.42, "HSE06-D3(BJ)": -0.46, "ωB97M-V": -0.38, "spread": "0.16 eV (53%)"}, "vibrations": "calculated", "desorption": {"log10_rate_constant_per_second": {"r²SCAN+rVV10": ["at once", "at once", "at once"], "rev-vdW-DF2": ["at once", "at once", "at once"], "optB88-vdW": ["at once", "at once", "at once"], "HSE06-D3(BJ)": ["at once", "at once", "at once"], "ωB97M-V": ["at once", "at once", "at once"]}}}, "fastest_reaction_by_r²SCAN+rVV10_at_500_C": {"equation": "Si–H* + SiHCl₃ → Si–Cl* + SiH₂Cl₂", "sort": "a swap of its Cl for the hydrogen of the face's Si–H", "lengths_at_its_top_Å": {"Si–H, parting": 1.69, "Si–Cl, forming": 2.58, "Si–H, forming": 1.59}, "barrier_eV": {"r²SCAN+rVV10": 1.57, "rev-vdW-DF2": 1.45, "optB88-vdW": 1.48, "HSE06-D3(BJ)": 1.55, "ωB97M-V": 1.73, "spread": "0.28 eV (18%)"}, "top_eV": {"r²SCAN+rVV10": 1.27, "rev-vdW-DF2": 1.14, "optB88-vdW": 1.06, "HSE06-D3(BJ)": 1.1, "ωB97M-V": 1.35, "spread": "0.29 eV (23%)"}, "reaction_energy_with_the_by_product_in_the_gas_eV": {"r²SCAN+rVV10": 0.03, "rev-vdW-DF2": -0.02, "optB88-vdW": -0.06, "HSE06-D3(BJ)": -0.04, "ωB97M-V": 0.0, "spread": "0.09 eV"}, "desorption_barrier_of_the_by_product_eV": {"r²SCAN+rVV10": 0.25, "rev-vdW-DF2": 0.24, "optB88-vdW": 0.32, "HSE06-D3(BJ)": 0.35, "ωB97M-V": 0.32, "spread": "0.11 eV (44%)"}, "vibrations": "calculated", "log10_prefactor_per_second_at_500_C": 12.4}, "log10_rate_of_the_fastest_reaction_per_site_per_second": {"r²SCAN+rVV10": [-9.6, -8.2, -7.2], "rev-vdW-DF2": [-8.6, -7.4, -6.4], "optB88-vdW": [-8.0, -6.9, -6.0], "HSE06-D3(BJ)": [-8.3, -7.1, -6.2], "ωB97M-V": [-10.1, -8.7, -7.6], "spread": [2.1, 1.8, 1.6]}, "other_reactions": [{"equation": "Si–H* + SiHCl₃ → Si–SiHCl₂* + HCl", "r²SCAN+rVV10": {"top_eV": 1.64, "reaction_energy_with_the_by_product_in_the_gas_eV": 0.6}}, {"equation": "SiHCl₃ → SiHCl₂* + Cl*, opening one of the face's Si–Si bonds", "doubts": ["Some of these results are doubtful; see the notes after them."], "r²SCAN+rVV10": {"top_eV": 2.16, "reaction_energy_eV": 0.01}, "notes_on_the_results": {"doubts": ["Another proposed path, which might be lower, came to nothing in DFT.", "A path with a saddle 0.21 eV lower was passed over, for its poorer product or its other stages."]}}]}, "SiO₂": {"cell": "1.45 nm², 101 atoms before the gas, 1×1 k-points and 540 eV", "whole_molecule": {"held_by": "1 hydrogen bond between its Cl and the face's H", "shortest_distances_Å": {"its Cl to the face's H": 2.56}, "bader_charge_of_the_bound_molecule_e": 0.02, "binding_energy_eV": {"r²SCAN+rVV10": -0.62, "rev-vdW-DF2": -0.58, "optB88-vdW": -0.82, "HSE06-D3(BJ)": -0.78, "ωB97M-V": -0.68, "spread": "0.24 eV (39%)"}, "vibrations": "calculated", "desorption": {"log10_prefactor_per_second_at_500_C": 15.6, "log10_rate_constant_per_second": {"r²SCAN+rVV10": [12.1, 12.6, 12.9], "rev-vdW-DF2": [12.5, 12.9, 13.2], "optB88-vdW": [10.7, 11.3, 11.8], "HSE06-D3(BJ)": [11.0, 11.6, 12.0], "ωB97M-V": [11.7, 12.2, 12.6], "spread": [1.8, 1.6, 1.4]}}}, "fastest_reaction_by_r²SCAN+rVV10_at_500_C": {"equation": "O–H* + SiHCl₃ → O–SiHCl₂* + HCl", "doubts": ["Some of these results are doubtful; see the notes after them."], "sort": "exchange of its Cl with the face's O–H", "lengths_at_its_top_Å": {"O–Si, forming": 1.9}, "barrier_eV": {"r²SCAN+rVV10": 0.83, "rev-vdW-DF2": 0.89, "optB88-vdW": 0.99, "HSE06-D3(BJ)": 0.97, "ωB97M-V": 0.92, "spread": "0.16 eV (19%)"}, "top_eV": {"r²SCAN+rVV10": 0.21, "rev-vdW-DF2": 0.31, "optB88-vdW": 0.17, "HSE06-D3(BJ)": 0.19, "ωB97M-V": 0.24, "spread": "0.14 eV (67%)"}, "reaction_energy_with_the_by_product_in_the_gas_eV": {"r²SCAN+rVV10": -0.29, "rev-vdW-DF2": -0.24, "optB88-vdW": -0.37, "HSE06-D3(BJ)": -0.36, "ωB97M-V": -0.34, "spread": "0.13 eV (45%)"}, "desorption_barrier_of_the_by_product_eV": {"r²SCAN+rVV10": 0.44, "rev-vdW-DF2": 0.36, "optB88-vdW": 0.41, "HSE06-D3(BJ)": 0.39, "ωB97M-V": 0.37, "spread": "0.08 eV (18%)"}, "vibrations": "calculated", "log10_prefactor_per_second_at_500_C": 10.3, "notes_on_the_results": {"doubts": ["Its top is that of an earlier step, on the one way that DFT traced back from its path's start, and another way might be lower."]}}, "log10_rate_of_the_fastest_reaction_per_site_per_second": {"r²SCAN+rVV10": [-3.0, -2.7, -2.6], "rev-vdW-DF2": [-3.7, -3.4, -3.2], "optB88-vdW": [-2.7, -2.5, -2.4], "HSE06-D3(BJ)": [-2.8, -2.6, -2.5], "ωB97M-V": [-3.2, -2.9, -2.8], "spread": [1.0, 0.9, 0.8]}, "other_reactions": [{"equation": "O–H* + SiHCl₃ → O–SiCl₃* + H₂", "r²SCAN+rVV10": {"top_eV": 0.58, "reaction_energy_with_the_by_product_in_the_gas_eV": -1.16}}]}}, "comparison": {"about": "These are calculated steps on ideal slabs, and no forecast of whether or where a film grows, even where the methods agree. A rule that we built on such steps called 22 of 50 published cases of selective deposition rightly (44%), where always saying “no selectivity” gets 25. What follows comes from the same states as the rates above. The precursor's uptake is how often an empty site gains it for at least a second. Where the bound molecule stays that long, every collision is assumed to count, less any that a calculated saddle before that state turns back. Otherwise it's the collisions times the chance of its likeliest reaction that leaves its central atom there. It has a range where a product can fall back or carry that atom off, or where the whole molecule, if it ignored its neighbours, would fill most sites but leaves within a second, as the further step that uses that state up takes a second or no time. Where r²SCAN+rVV10 has a by-product leave within that second, its calculated exit is the further step, and gives no range.", "log10_of_the_precursor's_uptake_on_H-terminated Si_over_that_on_SiO₂": {"r²SCAN+rVV10": ["-8.9 to -6.6", "-7.5 to -5.5", "-6.4 to -4.6"], "rev-vdW-DF2": ["-7.1 to -4.9", "-5.9 to -4.0", "-5.0 to -3.3"], "optB88-vdW": ["-7.7 to -5.3", "-6.4 to -4.4", "-5.4 to -3.6"], "HSE06-D3(BJ)": ["-7.7 to -5.4", "-6.4 to -4.5", "-5.4 to -3.7"], "ωB97M-V": ["-9.4 to -6.9", "-7.9 to -5.8", "-6.8 to -4.8"], "spread": [2.3, 2.0, 1.8]}, "at_500_C": "By r²SCAN+rVV10, on H-terminated Si the precursor is taken up by reacting (Si–H* + SiHCl₃ → Si–SiHCl₂* + HCl), at under 10^-10 s⁻¹, or at about 10^-8 s⁻¹ if the product of another path (Si–H* + SiHCl₃ → Si–Cl* + SiH₂Cl₂), which can fall back or desorb, is used up at once. On H-terminated Si every H is taken to stay, but some may leave as H₂ at this temperature, and the uptake at the freed atoms, which is left out, could be far faster and so overturn any lead of the other face's. On SiO₂ the precursor is taken up by reacting (O–H* + SiHCl₃ → O–SiHCl₂* + HCl), at about 10^-3 s⁻¹. On SiO₂ that reaction may have an easier way than the one that is given, so the rate may be too low. Its calculated uptake is at least tenfold faster on SiO₂ by all 5 methods."}, "run_times": {"about": "Measured hours of all the calculations that this pair draws on, most of which other records share. A card is a GPU.", "programs": ["dft", "dft", "PET-MAD-S 1.6.0", "simple-dftd3 1.7"], "r²SCAN+rVV10": {"core_hours": 103.36}, "rev-vdW-DF2": {"core_hours": 8.43}, "optB88-vdW": {"core_hours": 8.67}, "HSE06-D3(BJ)": {"core_hours": 42.77, "card_hours": 0.01}, "ωB97M-V": {"core_hours": 103.52, "card_hours": 0.02}, "searches, and other runs": {"core_hours": 121.2, "card_hours": 0.17}}}